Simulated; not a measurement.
{"material": "amorphous Sn₇₃Ga₁₇In₁₀ oxide", "family": "amorphous oxide semiconductors", "design": {"base": "Sn", "second": "Ga", "second_percent": 17, "third": "In", "third_percent": 10, "fourth": null, "fourth_percent": 0}, "nominal_atomic_percent": {"Ga": 5.93, "In": 3.49, "O": 65.1, "Sn": 25.48}, "method": "One cell of this glass, which learned potentials quenched from the melt and DFT then relaxed. One cell's values scatter about the glass's. Springs kept the hot anions from pairing. So fast a quench leaves more disorder than a real glass has, and the composition may really crystallise or unmix. VASP then calculated the cells in r²SCAN+rVV10 at one k-point, without spin. A cell counts as relaxed if no force is over 0.15 eV/Å. A learned potential proposes how the ions follow a strain or a field, and directions in which it slides are pinned. That can leave one cell's modulus a fifth too high. The moduli are Voigt's averages, an upper bound. Neighbours are counted within 1.32 times the cation's usual distance to its three nearest anions, and their means are over the cations. The mean bond length averages each kind of bond's median. The formation energy is from the elements' crystals and molecules, whose runs had their own cutoff and k-meshes, with no correction. The electrons' responses are plain r²SCAN's. ε∞ is from our DFT code, by perturbation theory on a 3×3×3 mesh, with the cells as VASP had relaxed them. The ions' part of κ is VASP's, with Born charges from a finite field at one k-point. The spectrum is VASP's, of independent electrons on a 3×3×3 mesh, with the empty bands raised by HSE06's shift. Tauc's line is fitted where α is 30,000 to 200,000 per cm, and no gap is given where it ends well below the cells' lowest transitions. The index is at 633 nm, from our DFT code's ε∞, with that spectrum's dispersion.", "check_against_measurements": {"summary": "Against measurements on dense films and bulk glasses of oxides and oxynitrides, this method's mean error, and its root-mean-square error in a change, were: density 1% low and 5% (45 cases); Young's modulus 18% low and 21% (29 cases); index 1% high and 3% (34 cases); dielectric constant κ 3% low and 37% (76 cases); Tauc gap 13% low and 23% (31 cases, and 1 with no value). Over amorphous materials of all sorts, they were 1% high and 2% for 50 bond lengths, and 1% high and 13% for 53 coordination numbers. No formation energy or thermal conductivity was compared. Those cases had ε∞ from VASP's finite field at one k-point, so the index and κ with our DFT code's ε∞ haven't been compared with measurements.", "properties": {"density": {"bar": "met", "least_change_taken_as_resolved": "12%"}, "Young's modulus": {"bar": "missed, with an error in a change of 21% (23% among films), against a bar of 11% and 64% for predicting no change", "least_change_taken_as_resolved": "26%"}, "refractive index": {"bar": "missed, with an error in a change of 4.1% among films, against a bar of 3.5% and 19% for predicting no change", "least_change_taken_as_resolved": "7%"}, "dielectric constant κ": {"bar": "missed, with an error in a change of 37% (45% among films), against a bar of 15% and 90% for predicting no change", "least_change_taken_as_resolved": "57%"}, "mean bond length": {"bar": "missed, with an error in a change of 2.7% among films, against a bar of 2% and 22% for predicting no change", "least_change_taken_as_resolved": "4%"}, "mean coordination number": {"bar": "missed, with an error in a change of 13% (15% among films), against a bar of 10% and 69% for predicting no change", "least_change_taken_as_resolved": "17%"}}}, "atoms_in_the_cell": {"Ga": 6, "In": 4, "O": 65, "Sn": 25}, "density_g_per_cm3": 6.611, "youngs_modulus_gpa": 137.46, "mean_coordination": 5.914, "mean_bond_length_angstrom": 2.077, "formation_energy_ev_per_atom": -1.783, "static_dielectric_constant": 15.909, "refractive_index": 2.158, "tauc_gap_ev": 2.233, "bulk_modulus_gpa": 119.605, "shear_modulus_gpa": 52.528, "electronic_dielectric_constant": 4.384, "hse06_gap_between_levels_at_gamma_ev": 1.986, "failures": [], "structure_from_the_learned_potential": {"cubic_cell_side_angstrom": 10.711, "positions_angstrom": {"Ga": [[7.547, 10.263, 0.255], [10.239, 3.052, 6.817], [2.762, 9.171, 1.639], [9.07, 7.495, 1.084], [2.122, 8.806, 8.647], [8.704, 6.15, 6.375]], "In": [[3.58, 0.759, 9.806], [9.373, 4.538, 1.611], [10.338, 1.387, 1.076], [7.828, 8.564, 8.569]], "O": [[8.206, 8.516, 10.584], [4.656, 5.384, 8.315], [2.935, 4.642, 6.486], [1.057, 8.417, 1.407], [3.258, 2.05, 0.69], [2.592, 4.875, 0.354], [0.962, 2.658, 2.186], [8.685, 2.585, 1.565], [4.313, 8.103, 8.395], [10.63, 3.649, 0.048], [9.108, 4.629, 7.349], [10.019, 0.691, 3.095], [9.367, 0.152, 10.44], [2.943, 9.416, 10.253], [9.686, 4.132, 3.604], [6.519, 0.169, 4.603], [0.347, 5.821, 2.178], [2.072, 7.88, 6.888], [8.036, 6.151, 1.93], [1.782, 7.002, 9.248], [6.154, 9.466, 9.713], [6.204, 3.425, 8.408], [6.443, 8.771, 6.897], [6.915, 6.148, 5.746], [8.426, 10.675, 7.802], [3.539, 3.85, 2.972], [7.042, 6.513, 8.489], [1.886, 1.752, 4.495], [5.55, 6.411, 0.224], [3.95, 9.885, 5.695], [0.357, 9.455, 8.192], [0.764, 1.55, 7.233], [10.123, 6.378, 10.54], [5.295, 5.789, 3.208], [6.501, 2.972, 3.316], [5.301, 0.839, 8.428], [9.281, 2.381, 8.46], [2.902, 10.493, 7.973], [2.314, 6.161, 4.222], [3.213, 2.701, 8.856], [9.428, 1.892, 5.514], [6.633, 8.386, 3.458], [0.543, 3.858, 5.466], [6.961, 1.742, 6.426], [5.603, 3.836, 0.619], [3.344, 7.16, 1.086], [3.634, 8.826, 3.318], [0.683, 7.946, 4.29], [6.881, 0.218, 1.875], [1.35, 9.903, 5.395], [5.275, 3.932, 5.597], [9.168, 7.698, 7.296], [9.072, 6.494, 4.569], [6.98, 1.372, 10.373], [4.626, 9.646, 1.237], [1.79, 10.663, 2.281], [0.245, 6.328, 6.269], [8.087, 4.511, 10.336], [1.076, 1.282, 10.067], [4.318, 6.915, 5.597], [4.053, 1.837, 6.24], [9.213, 8.788, 2.314], [4.47, 1.024, 3.344], [0.905, 4.368, 8.527], [9.423, 9.568, 5.127]], "Sn": [[0.083, 9.532, 3.149], [4.893, 9.892, 7.444], [3.928, 5.078, 4.622], [2.801, 8.22, 4.969], [1.78, 5.89, 7.508], [0.27, 5.687, 4.234], [5.487, 9.891, 3.087], [6.289, 5.013, 9.68], [7.177, 6.575, 3.714], [5.575, 6.85, 7.125], [7.238, 1.714, 8.434], [2.749, 1.814, 2.638], [9.717, 4.699, 9.276], [10.68, 2.435, 4.014], [6.756, 2.263, 1.5], [1.838, 3.211, 10.24], [4.741, 8.216, 10.475], [1.376, 6.594, 0.592], [5.618, 2.03, 4.812], [4.37, 3.506, 7.442], [2.352, 0.724, 6.175], [4.324, 5.2, 1.506], [8.216, 0.289, 5.673], [0.008, 8.524, 6.288], [10.38, 0.587, 8.718]]}}, "structure_relaxed_by_dft": {"cubic_cell_side_angstrom": 10.706, "positions_angstrom": {"Ga": [[7.497, 10.271, 0.247], [10.302, 3.076, 6.828], [2.765, 9.162, 1.626], [9.027, 7.492, 1.068], [2.127, 8.816, 8.648], [8.704, 6.141, 6.379]], "In": [[3.728, 0.758, 9.81], [9.348, 4.521, 1.614], [10.314, 1.352, 1.079], [7.815, 8.566, 8.564]], "O": [[8.053, 8.482, 10.603], [4.635, 5.382, 8.324], [2.93, 4.639, 6.488], [1.046, 8.414, 1.401], [3.271, 2.011, 0.697], [2.588, 4.855, 0.351], [0.968, 2.651, 2.172], [8.669, 2.565, 1.519], [4.299, 8.079, 8.376], [10.644, 3.68, 0.056], [9.115, 4.614, 7.347], [10.012, 0.688, 3.101], [9.319, 0.121, 10.42], [2.958, 9.422, 10.263], [9.653, 4.11, 3.606], [6.507, 0.165, 4.639], [0.336, 5.802, 2.174], [2.069, 7.879, 6.889], [8.014, 6.138, 1.934], [1.781, 6.996, 9.257], [6.072, 9.512, 9.647], [6.209, 3.443, 8.399], [6.452, 8.738, 6.88], [6.912, 6.122, 5.745], [8.417, 10.678, 7.784], [3.529, 3.839, 2.971], [7.04, 6.509, 8.488], [1.883, 1.735, 4.497], [5.546, 6.416, 0.226], [3.951, 9.872, 5.694], [0.364, 9.47, 8.188], [0.806, 1.572, 7.275], [10.1, 6.405, 10.51], [5.289, 5.782, 3.204], [6.515, 2.975, 3.315], [5.339, 0.88, 8.322], [9.288, 2.391, 8.482], [2.938, 10.504, 7.995], [2.306, 6.158, 4.199], [3.242, 2.69, 8.879], [9.508, 1.859, 5.544], [6.618, 8.38, 3.492], [0.577, 3.876, 5.43], [7.029, 1.831, 6.386], [5.588, 3.841, 0.621], [3.329, 7.146, 1.09], [3.633, 8.824, 3.316], [0.689, 7.948, 4.294], [6.869, 0.221, 1.889], [1.346, 9.905, 5.417], [5.275, 3.952, 5.597], [9.168, 7.695, 7.31], [9.073, 6.498, 4.563], [6.905, 1.374, 10.353], [4.66, 9.62, 1.242], [1.794, 10.652, 2.293], [0.24, 6.323, 6.274], [8.081, 4.513, 10.33], [1.034, 1.274, 10.094], [4.305, 6.907, 5.592], [4.046, 1.86, 6.21], [9.207, 8.799, 2.289], [4.482, 1.034, 3.349], [0.9, 4.34, 8.491], [9.41, 9.555, 5.128]], "Sn": [[0.085, 9.521, 3.139], [4.912, 9.87, 7.435], [3.913, 5.073, 4.617], [2.802, 8.219, 4.97], [1.781, 5.889, 7.513], [0.264, 5.683, 4.226], [5.48, 9.89, 3.11], [6.282, 5.018, 9.679], [7.171, 6.567, 3.722], [5.568, 6.83, 7.117], [7.256, 1.743, 8.411], [2.753, 1.802, 2.649], [9.718, 4.691, 9.277], [10.69, 2.438, 4.008], [6.735, 2.263, 1.496], [1.844, 3.173, 10.251], [4.733, 8.204, 10.457], [1.36, 6.583, 0.595], [5.633, 2.051, 4.821], [4.37, 3.503, 7.441], [2.36, 0.726, 6.189], [4.31, 5.2, 1.507], [8.231, 0.31, 5.662], [0.004, 8.521, 6.289], [10.371, 0.594, 8.72]]}}, "run_times": ["r²SCAN response to a field in our DFT code, 4 runs (98 to 103 atoms): 27 to 32 s each on one H100."]}